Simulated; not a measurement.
{"formula": "Ag4HfTe4", "space_group": "I-42m", "property": "dielectric response", "method": {"name": "r²SCAN perturbation theory for the field, and r²SCAN+rVV10 finite displacements for the vibrations, at 0 K", "program": "dft", "known_error": "In our tests against measurements, in r²SCAN, electronic permittivities over 5, in transition metals' compounds, were typically 16% too high (12 crystals), and static ones under 20 in those compounds were 13% off (10, mostly measured at room temperature)."}, "notes": ["The indices and the reflectance, at normal incidence, hold well below the gap and above the vibrations, and the polarisability is by Clausius and Mossotti's relation.", "Tensors have x along a and y in the plane of a and b, and a Born tensor is that of the atom at its site's listed position, with a row for each direction of the field. An element's sites are numbered in the structure's order.", "The listed frequencies are harmonic, at Γ and transverse, with each degenerate set given once. Stability away from Γ wasn't calculated.", "The static permittivity is for a cell that keeps its shape, so it leaves out any part from a piezoelectric strain.", "The values leave out spin–orbit coupling.", "The remaining notes are on the crystal's structure and ground state.", "r²SCAN+rVV10 puts Cu's and Ag's filled d levels too high, so such a compound's gap is typically 0.6 to 1.1 eV too narrow, and can close.", "With spin–orbit coupling a gap in r²SCAN+rVV10 is usually too narrow, so it needn't be nearer the real one than the gap without."], "values": {"static_permittivity": 8.92, "electronic_permittivity": 7.85, "ionic_permittivity": 1.07, "refractive_index": 2.8, "principal_refractive_indices": [2.802, 2.802, 2.802], "birefringence": 0.0, "reflectance_below_the_gap": 0.225, "electronic_polarisability_Å3_per_formula_unit": 44.3, "static_permittivity_tensor": [[8.97, 0, 0], [0, 8.97, 0], [0, 0, 8.82]], "electronic_permittivity_tensor": [[7.85, 0, 0], [0, 7.85, 0], [0, 0, 7.85]], "born_charges_e": [{"site": "Ag1", "mean": 0.63, "tensor": [[0.64, 0, 0], [0, 0.65, 0], [0, 0, 0.59]]}, {"site": "Ag2", "mean": 1.03, "tensor": [[1.03, -0.21, 0], [-0.21, 1.03, 0], [0, 0, 1.02]]}, {"site": "Hf", "mean": 1.84, "tensor": [[1.82, 0, 0], [0, 1.82, 0], [0, 0, 1.87]]}, {"site": "Te", "mean": -1.29, "tensor": [[-1.29, -0.64, -0.66], [-0.64, -1.29, -0.66], [-0.58, -0.58, -1.27]]}], "infrared_active_frequencies_cm-1": [30, 53, 87, 90, 97, 98, 130, 135, 141, 188, 189], "permittivity_that_each_adds": [0.02, 0.04, 0.25, 0.0, 0.0, 0.1, 0.09, 0.12, 0.01, 0.13, 0.31], "other_optical_frequencies_cm-1": [37, 65, 116, 130, 137, 174], "highest_polar_longitudinal_frequency_cm-1": 195}, "structure": {"cell": {"a": 6.438, "c": 12.875}, "sites": [["Ag", "4c", 0, 0.5, 0], ["Ag", "4e", 0, 0, 0.2443], ["Hf", "2a", 0, 0, 0], ["Te", "8i", 0.2494, 0.2494, 0.1236]], "relaxed_in": "r²SCAN+rVV10", "starting_structure": "a calculated one from the Alexandria database"}, "ground_state": {"method": "r²SCAN+rVV10", "program": "dft", "energy_above_hull_meV_per_atom": 60, "magnetic_order": "none"}, "notes_on_the_results": {"notes": ["Of the 1.07 that the ions add to the mean permittivity, 0.31 comes from the vibration at 189 cm⁻¹ (kinetic energy 56% Te and 36% Hf), 0.25 from that at 87 cm⁻¹ (54% Ag, 24% Te and 22% Hf) and 0.13 from that at 188 cm⁻¹ (56% Te and 39% Hf). The polar vibrations' mean frequency, weighted by what each adds and taken over inverse squares, is 113 cm⁻¹. That leaves out those under 53 cm⁻¹, which together add only 0.02.", "The lowest optical vibration's kinetic energy is 55% Ag and 45% Te, and the highest one's 56% Te and 36% Hf."]}, "run_times": {"this_property": ["r²SCAN+rVV10 finite-difference Γ-point phonons with their ground state (9 atoms, 75 k-points): 43 s on 16 vCPUs (AMD EPYC).", "r²SCAN DFPT permittivity and Born charges with their ground state (9 atoms, 75 k-points, further k-points of its own for the field's response): 28 s on 16 vCPUs (AMD EPYC).", "Together these used 19 vCPU-minutes."]}}